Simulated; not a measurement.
{"formula": "VWMo14", "space_group": "Cmmm", "property": "Bader charges", "method": {"name": "r²SCAN, with Bader's analysis of the density", "program": "our DFT code", "known_error": "In our tests on over 100 crystals, our DFT code's and VASP's mean charges of an element differed by 0.01 e in the median, and by about 0.3 e at most, in perchlorates, where our DFT code's match a calculation with all the electrons."}, "notes": ["Sites are numbered by element in the order of the structure's list, and are given only where an element's atoms differ by 0.05 e or more.", "A Bader charge is not an oxidation state: in a salt it's usually smaller, and in an alloy it also counts how the atoms share the space.", "Our own script averages the atoms' charges, and gives any maximum of the density on a bond between two like atoms of a non-metal or metalloid to those atoms.", "Electrons between the atoms, as in an electride, count as an atom's unless the density has a maximum there.", "The values leave out spin–orbit coupling."], "values": {"mean_charges_e": {"V": 0.79, "W": -0.24, "Mo": -0.04}, "charges_of_unlike_sites_e": {"Mo1": 0.0, "Mo2": 0.0, "Mo3": -0.12, "Mo4": 0.0, "Mo5": -0.01, "Mo6": -0.06}, "mean_basin_volumes_Å3": {"V": 10.7, "W": 17.1, "Mo": 15.7}}, "structure": {"cell": {"a": 6.283, "b": 8.886, "c": 8.886}, "sites": [["V", "2a", 0, 0, 0], ["W", "2b", 0.5, 0, 0], ["Mo", "2c", 0.5, 0, 0.5], ["Mo", "2d", 0, 0, 0.5], ["Mo", "4e", 0.25, 0.25, 0], ["Mo", "4f", 0.25, 0.25, 0.5], ["Mo", "8n", 0, 0.2494, 0.2486], ["Mo", "8o", 0.2486, 0, 0.2485]], "relaxed_in": "r²SCAN", "starting_structure": "a calculated one from the Alexandria database"}, "ground_state": {"method": "r²SCAN", "program": "our DFT code", "energy_above_hull_meV_per_atom": 0, "magnetic_order": "none"}, "run_times": {"this_property": ["Our DFT code, r²SCAN single point with Bader charges (16 atoms, 864 k-points): 39 s on 16 vCPUs (AMD EPYC)."]}}